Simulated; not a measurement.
{"formula": "Nb7Co6", "space_group": "R-3m", "property": "phonon spectrum", "method": {"name": "harmonic phonons by finite displacements in r²SCAN", "program": "The DFT code for the forces and phonopy 4.13 for the interpolation, with our own scripts for the force constants and sums", "known_error": "In our tests on crystals that r²SCAN makes magnetic metals, the highest optical frequency at Γ, without any longitudinal shift, was typically 4% from the measured one and at worst 19% (12 crystals), but it gave a stable ferromagnet (hcp Co) a large imaginary mode in two programs."}, "notes": ["The force constants are from frozen waves at 6 distinct wavevectors, on a superlattice that is at least 9 Å across. One 10.5 Å across wasn't run, since it might have passed our limits on one calculation's memory, time or number of runs.", "Its magnetic state has less symmetry than its space group, as has any distortion that comes with it, which can split modes, and where it makes two kinds of one named point, the softer is listed.", "The electrons are smeared by 0.15 eV, which weakens any anomaly that comes from the Fermi surface.", "On a superlattice under 10 Å across the displacements may be off by 5% or more, since it has few of the long waves on which they rest.", "The sums over the modes are given whether or not the crystal survives to each temperature, and leave out anharmonicity, thermal expansion, the electrons' part and the spins' part.", "The k-points can move a metal's low modes far: in our tests a denser mesh raised one by half in one metal, and made a large imaginary one real in another.", "The spectrum is that of this magnetic state, and weak moments that the real metal lacks could hide an instability.", "An instability that the Fermi surface causes between the calculated wavevectors could be missed, as could a weak one to a uniform strain.", "The Debye temperature is that of a Debye spectrum with the same mean frequency, and can lie far from the usual one, which rests on the sound waves.", "The dispersion's lines are in the reciprocal axes of the conventional cell, and run from Γ up to the wave that doubles the primitive cell. A point with * is interpolated, which is least sure for the lowest branches, and can make a real mode imaginary. On a superlattice under 10 Å across, a low mode with * can be off by half or more, as one was in our test of HfVGe. The moments make some equivalent directions unlike. Each line is only one of those, and its indices don't say which.", "Wavevectors q are in the reciprocal axes of the conventional cell.", "The remaining notes are on the crystal's structure and ground state.", "r²SCAN puts the magnetic metals Cr, Fe and Co too low in energy beside many of their compounds, so one that has been made can seem unstable, most of all where that element is among its competing phases.", "r²SCAN can give a metal moments that are too large, or that the real one lacks, and can choose the wrong order."], "caution": "The crystal's structure or ground state is in some doubt; see the notes after the results.", "values": {"has_imaginary_modes": false, "highest_frequency_cm-1": 313, "optical_frequencies_at_gamma_cm-1": [85, 93, 102, 103, 120, 129, 137, 140, 141, 151, 152, 164, 166, 166, 171, 175, 176, 176, 177, 182, 187, 191, 194, 197, 213, 218, 228, 231, 235, 251, 258, 259, 262, 266, 304, 313], "frequencies_at_zone_boundary_cm-1": {"q = (0, 0, 3/2)": [50, 52, 53, 57, 106, 110, 110, 114, 114, 130, 137, 144, 150, 151, 153, 161, 167, 168, 172, 177, 178, 179, 182, 182, 193, 200, 207, 211, 225, 227, 228, 231, 250, 258, 261, 262, 264, 303, 312], "q = (1/2, 0, 1/2)": [94, 97, 103, 111, 118, 124, 131, 131, 132, 135, 138, 140, 145, 149, 159, 163, 166, 172, 174, 182, 186, 188, 190, 203, 204, 205, 209, 220, 221, 226, 226, 239, 245, 246, 256, 256, 263, 277, 287], "q = (0, 1/2, 1)": [96, 105, 105, 114, 115, 120, 125, 125, 129, 132, 144, 145, 148, 149, 152, 160, 164, 172, 174, 179, 184, 195, 195, 201, 204, 209, 209, 215, 220, 226, 231, 238, 247, 248, 254, 257, 264, 278, 286]}, "dispersion_cm-1": {"(ζ, 0, 0)": {"ζ = 0": [0, 0, 0, 85, 93, 102, 103, 120, 129, 137, 140, 141, 151, 152, 164, 166, 166, 171, 175, 176, 177, 177, 182, 187, 191, 194, 197, 213, 218, 228, 231, 235, 251, 258, 259, 262, 266, 304, 313], "ζ = 3/4*": [67, 73, 90, 96, 107, 116, 119, 130, 134, 139, 142, 144, 148, 151, 154, 156, 159, 168, 173, 179, 181, 186, 189, 192, 195, 198, 200, 219, 220, 227, 228, 235, 247, 255, 255, 260, 261, 295, 302], "ζ = 3/2": [96, 105, 105, 114, 115, 120, 125, 125, 129, 132, 144, 145, 148, 149, 152, 160, 164, 172, 174, 179, 184, 195, 195, 201, 204, 209, 209, 215, 220, 226, 231, 238, 247, 248, 254, 257, 264, 278, 286]}, "(ζ, ζ, 0)": {"ζ = 0": [0, 0, 0, 85, 93, 102, 103, 120, 129, 137, 140, 141, 151, 152, 164, 166, 166, 171, 175, 176, 177, 177, 182, 187, 191, 194, 197, 213, 218, 228, 231, 235, 251, 258, 259, 262, 266, 304, 313], "ζ = 1/3*": [99, 105, 109, 118, 119, 123, 127, 129, 135, 136, 138, 141, 146, 157, 161, 170, 174, 178, 180, 183, 189, 197, 199, 202, 204, 205, 207, 210, 213, 223, 224, 231, 234, 240, 245, 266, 277, 280, 281], "ζ = 1/2": [97, 102, 107, 108, 109, 123, 123, 124, 127, 131, 146, 146, 153, 158, 159, 160, 170, 174, 175, 182, 185, 188, 197, 202, 203, 211, 211, 215, 218, 220, 230, 231, 234, 245, 253, 256, 266, 287, 295]}, "(0, 0, ζ)": {"ζ = 0": [0, 0, 0, 85, 93, 102, 103, 120, 129, 137, 140, 141, 151, 152, 164, 166, 166, 171, 175, 176, 177, 177, 182, 187, 191, 194, 197, 213, 218, 228, 231, 235, 251, 258, 259, 262, 266, 304, 313], "ζ = 3/4*": [26, 28, 55, 73, 78, 107, 111, 116, 131, 137, 142, 143, 151, 153, 156, 163, 167, 168, 170, 175, 177, 178, 180, 182, 190, 197, 208, 215, 220, 226, 231, 231, 251, 258, 261, 262, 265, 304, 313], "ζ = 3/2": [50, 52, 53, 57, 106, 110, 110, 114, 114, 130, 137, 144, 150, 151, 153, 161, 167, 168, 172, 177, 178, 179, 182, 182, 193, 200, 207, 211, 225, 227, 228, 231, 250, 258, 261, 262, 264, 303, 312]}}, "density_of_states": {"bin_width_cm-1": 20, "percent_of_modes": [0, 0, 1, 2, 4, 7, 12, 12, 14, 11, 11, 9, 8, 4, 4, 1]}, "mean_frequency_cm-1": 181, "mean_frequency_by_element_cm-1": {"Nb": 163, "Co": 202}, "debye_temperature_of_the_mean_frequency_K": 347, "widest_gap_cm-1": 0, "zero_point_energy_meV_per_atom": 33.6, "vibrational_free_energy_meV_per_atom": {"50 K": 33, "100 K": 31, "200 K": 15, "298 K": -12, "600 K": -137, "1000 K": -362}, "vibrational_entropy_J_per_K_mol_atoms": {"50 K": 1.9, "100 K": 8.8, "200 K": 21.6, "298 K": 30.6, "600 K": 47.4, "1000 K": 60.0}, "isochoric_heat_capacity_J_per_K_mol_atoms": {"50 K": 5.3, "100 K": 14.7, "200 K": 21.5, "298 K": 23.3, "600 K": 24.5, "1000 K": 24.8}, "isochoric_specific_heat_at_298_K_J_per_g_K": 0.302, "mean_on_site_force_constant_N_per_m": {"Nb": 159, "Co": 152}, "rms_displacement_along_one_axis_at_298_K_Å": {"Nb": 0.069, "Co": 0.069}, "rms_displacement_along_one_axis_at_0_K_Å": {"Nb": 0.036, "Co": 0.04}, "rms_displacement_by_axis_at_298_K_Å": {"Nb": {"c": 0.068, "perpendicular to c": 0.069}, "Co": {"c": 0.074, "perpendicular to c": 0.066}}}, "structure": {"cell": {"a": 4.969, "c": 26.212}, "sites": [["Nb", "3a", 0, 0, 0], ["Nb", "6c", 0, 0, 0.1653], ["Nb", "6c", 0, 0, 0.3464], ["Nb", "6c", 0, 0, 0.4505], ["Co", "18h", 0.1626, 0.8374, 0.7452]], "relaxed_in": "r²SCAN", "starting_structure": "a calculated one from the Materials Project"}, "ground_state": {"method": "r²SCAN", "program": "dft", "energy_above_hull_meV_per_atom": 41, "magnetic_order": "antiferromagnetic"}, "notes_on_the_results": {"notes": ["The zone's boundary is listed only where a wave doubles the cell. The softest mode there has 65% of its kinetic energy on Nb and 35% on Co, and moves the atoms mostly perpendicular to c. Nb moves furthest.", "The spectrum has no gap wider than 6 cm⁻¹.", "The forces are those of its calculated antiferromagnetic order at 0 K.", "The remaining notes are on the crystal's structure and ground state.", "In its magnetic order, a distortion strains the crystal by up to 1.7% and shifts atoms by up to 0.01 Å, which is averaged out in the structure that is given."]}, "run_times": {"this_property": ["r²SCAN single point, 108 runs (spin-polarised): from 67 s (13 atoms, 512 k-points) to 11 min (26 atoms, 256 k-points) on 16 vCPUs, summing to 7.8 h.", "phonopy, phonon spectrum and thermal properties from given force constants (13 atoms): 3 s on 4 vCPUs (Intel Xeon).", "phonopy, phonon density of states from given force constants (13 atoms): 2 s on 4 vCPUs (Intel Xeon).", "phonopy, phonon dispersion from given force constants (13 atoms): 2 s on 4 vCPUs (Intel Xeon).", "Together these used 125 vCPU-hours."]}}